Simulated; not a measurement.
{"formula": "FeB", "space_group": "Pnma", "property": "vacancy", "of": {"defect": "B vacancy", "charge": 0}, "method": {"name": "r²SCAN supercell, relaxed in a fixed cell", "program": "dft", "known_error": "In 25 pure metals the vacancy's energy was 0.3 eV from the measured one on average and up to 1.1 eV off; no alloy or metallic compound was checked, and of magnetic compounds only two oxides, whose O vacancies were 0.3 and 0.9 eV too high."}, "notes": ["It is in an antiferromagnetic supercell of 96 atoms that repeats every 8.6 Å.", "In the compound the chemical potential of B is at most its element's, and wherever it is lower, the vacancy costs less by as much.", "The remaining notes are on the crystal's structure and ground state.", "A real form can lie above another if it is made at high pressure or temperature. DFT can also misrank two forms, as r²SCAN puts rutile above anatase, and hcp Co above bcc.", "r²SCAN puts the magnetic metals Cr, Fe and Co too low in energy beside many of their compounds, so one that has been made can seem unstable, most of all where that element is among its competing phases.", "r²SCAN can give a metal moments that are too large, or that the real one lacks, and can choose the wrong order."], "caution": "The crystal's structure or ground state is in some doubt; see the notes after the results.", "structure": {"cell": {"a": 5.488, "b": 2.926, "c": 4.05}, "sites": [["Fe", "4c", 0.1806, 0.25, 0.1207], ["B", "4c", 0.0357, 0.25, 0.6155]], "relaxed_in": "r²SCAN", "starting_structure": "a measured one from the Crystallography Open Database"}, "values": {"formation_energy_with_its_atom_put_in_its_element_eV": 0.92, "the_same_with_no_atom_moved_eV": 1.01, "element_as": "α-rhombohedral B (space group R-3m)", "change_of_net_moment_muB": 0.1}, "ground_state": {"method": "r²SCAN", "program": "dft", "energy_above_hull_meV_per_atom": 20, "magnetic_order": "antiferromagnetic"}, "notes_on_the_results": {"notes": ["A magnetic order or a slight distortion makes its B atoms unlike, and this is the cheapest that was calculated.", "Relaxing moves the nearest atoms: 2 B by 0.05 Å inwards on average; 2 Fe by 0.02 Å inwards on average.", "A learned potential (PET-OMat) gave DFT its first guesses, and found no other low minimum by pushing the atoms around this vacancy. Also relaxed: another B, 0.26 eV higher (its largest move is Fe's 0.07 Å). That comparison is only on the relaxation's coarser k-points.", "The remaining notes are on the crystal's structure and ground state.", "The crystal lies 20 meV per atom above another structure of this formula, one from the Materials Project in space group Cmcm.", "In its magnetic order, a distortion strains the crystal by up to 0.3% and shifts atoms by up to 0.04 Å, which is averaged out in the structure that is given."]}, "run_times": {"this_property": ["The learned potential PET-OMat, relaxations of a supercell with a vacancy (95 atoms, 2 defect positions): 36 s on 16 vCPUs (AMD EPYC).", "r²SCAN relaxation in a fixed cell, 3 runs (24 k-points, spin-polarised): from 3.5 min (95 atoms, 4 steps) to 5.2 min (96 atoms, 5 steps) on 16 vCPUs (AMD EPYC), summing to 13 min.", "r²SCAN single point, 4 runs (spin-polarised): from 16 s (16 atoms, 144 k-points) to 4.5 min (95 atoms, 24 k-points) on 16 vCPUs (AMD EPYC), summing to 8.1 min.", "r²SCAN single point (95 atoms, 192 k-points, spin-polarised): 8.7 min on 32 vCPUs (AMD EPYC).", "Together these used 10 vCPU-hours.", "Its runs, timed or not, include those on the perfect crystal, but not any shared ones behind its element's energy."]}}